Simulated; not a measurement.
{"formula": "SrLaPt2In4", "space_group": "Amm2", "property": "optical response and colour of a metal", "method": {"name": "r²SCAN", "program": "dft", "known_error": "In our tests on 21 metals, its reflectance near 633 nm missed the measured one by 4 percentage points in the median, but by 19 to 28 in copper, TiN and AuAl₂, and in an earlier test by 38 in VN."}, "notes": ["The spectrum is that of independent particles, without local fields or spin–orbit coupling. The free electrons' damping isn't calculated, but taken as 0.1 eV. The transitions between bands are smeared by 0.1 eV, and their lifetimes, which would smooth peaks and dips, are left out.", "A reflectance is a flat surface's at normal incidence, and the colour is that of its mirror reflection in daylight. They and ε are means over polarisations. The film is free-standing and has that mean ε, and the sunlight is AM1.5G. The sphere is far smaller than the wavelength, and a value for a range is a mean over photon energy. The dip is the lowest clear local minimum from 390 to 750 nm, and its place is only rough.", "r²SCAN misplaces the f levels of La, so the transitions from or to them are unreliable.", "The lowest plasmon is taken as the first energy at which ε₁ rises through zero with an ε₂ under 2, or under 5 if that zero is sharp. The strongest peak of energy loss can lie far higher. Over 8 eV ε₁ often grazes zero, so the plasmon can be many eV wide, and another zero could have counted. Its energy hasn't been tested against measurement."], "structure": {"cell": {"a": 7.796, "b": 4.534, "c": 10.926}, "sites": [["Sr", "2a", 0, 0, 0], ["La", "2b", 0.5, 0, 0.1326], ["Pt", "2a", 0, 0, 0.282], ["Pt", "2b", 0.5, 0, 0.8509], ["In", "4c", 0.1967, 0, 0.7146], ["In", "4c", 0.3024, 0, 0.4193]], "relaxed_in": "r²SCAN", "starting_structure": "a calculated one from the Open Quantum Materials Database"}, "values": {"unscreened_plasma_energy_of_free_electrons_eV": 3.64, "least_unscreened_plasma_energy_over_polarisations_eV": 3.46, "polarisation_of_plasmon_and_onset": "none, as they are those of the mean ε", "lowest_plasmon_eV": 12.01, "interband_onset_eV": null, "reflectance_percent": {"450 nm": 55, "550 nm": 54, "633 nm": 51, "650 nm": 51}, "permittivity_at_633_nm": {"ε1": 2.0, "ε2": 18}, "dip_in_reflectance": {"wavelength_nm": 620, "reflectance_percent": 51}, "interband_ε2": {"0.5 eV": 55, "0.75 eV": 40, "1 eV": 26, "1.25 eV": 23, "1.5 eV": 22, "2 eV": 18, "3 eV": 11, "5 eV": 6.0}, "colour_CIELAB": {"L*": 78, "a*": -2, "b*": -2, "C*": 3}, "sunlight_absorbed_by_an_opaque_piece_percent": 43, "daylight_through_a_10_nm_film_percent": 22, "width_of_hyperbolic_range_eV": 0.0, "absorption_of_a_small_sphere_in_water_um2_per_um3": {"400 to 700 nm": 16, "700 to 1350 nm": 6.1}, "mean_interband_ε2_from_800_to_2500_nm": 31}, "ground_state": {"method": "r²SCAN", "program": "dft", "energy_above_hull_meV_per_atom": 11, "magnetic_order": "none"}, "notes_on_the_results": {"notes": ["The free electrons' plasma energy is 3.64 eV (3.7 along a, 3.8 along b and 3.5 along c). The mean ε₁ first rises through zero at 1.19 eV, but with an ε₂ of 24 that is too damped to count as a plasmon. The lowest zero that is sharp, or has little loss, is the plasmon at 12.01 eV.", "The mean ε₂ of the transitions between bands is already over 1 at 0.3 eV, the lowest energy that is looked at, so no onset is given. A clear window, in which it stays under 1 just above the plasmon, is looked for only where the plasmon lies under 5 eV.", "The absorption of a small sphere of it in water has no strong, clear peak between 0.5 and 5 eV, but rises to 77 μm² per μm³ by 5 eV. The sphere's plasmon needs ε₁ near −3.5 and a small ε₂.", "From 1.07 eV to 1.93 eV, ε₁ is negative for one polarisation and positive for another, and that is the widest of several such stretches. But to count as hyperbolic it has to be larger in size than ε₂ in both, and no such range is 0.05 eV wide. Within that stretch it comes nearest at 1.19 eV, where ε is −7.4 + 22i along a, 0.92 + 28i along b and 6.5 + 20i along c."]}, "run_times": {"this_property": ["r²SCAN single point with independent-particle optics (8 atoms, 288 k-points, 144-point k-mesh for the optics, 138 bands, k·p interpolation between the k-points): 2.0 min on 4 vCPUs (AMD EPYC)."]}}